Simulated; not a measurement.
{"material": "Ca4Ni4Ge3", "space_group": "Cmcm (63)", "method": "Plane-wave PAW DFT in our DFT code, on a perfect, fully ordered crystal, which may really be disordered, or stable only at another pressure or temperature. The main method, r²SCAN, relaxed it at 0 K within its space group, and searched its primitive cell for a lower electronic or magnetic state. Its Fermi surface is in r²SCAN, PBEsol, LAK (the meta-GGA of Lebeda, Aschebrock and Kümmel), HSE06 and r²SCAN with spin–orbit coupling, all from that structure and any moments, with no further search. Spin–orbit coupling is left out unless it's named. The interpolated bands were cut into sheets at a row of energies, for a thermal mean at 295 K, and Chambers's formula was summed over the electrons' semiclassical orbits on them, without magnetic breakdown. Except in any section on phonons, the scattering isn't calculated. Every state is assumed to have either the same mean free path λ or the same relaxation time, whose size then cancels from the weak-field Hall coefficient. In r²SCAN, PBEsol, LAK, HSE06 and r²SCAN with spin–orbit coupling the sheets are the program's coarser ones, since the run with the usual ones failed. The Hall tensors for assumed scattering in r²SCAN, PBEsol, LAK, HSE06 and r²SCAN with spin–orbit coupling, at 295 and 0 K, and any bands' parts of them, come instead from further runs, in which our own code summed the weak-field limit of Chambers's formula over the sheets' triangles, with no orbits. Those sheets were cut at the usual accuracy.", "definitions": "The Hall tensor R is that of E = (R B) × J, and is negative for electrons. Its mean is a third of its trace. The Hall density is 1/|eR|, from that mean, and counts the carriers only for a single round pocket. ρλ is the resistivity times an equal path, and its mean is that of the mean conductivity. The Hall mobility is the size of the mean R over the mean resistivity, so in an anisotropic metal it mixes directions. It's left out where the anisotropy is extreme, or puts it above the mobility for every choice of axes. The ballistic conductance is per area of the named plane. x lies along a, y in the plane of a and b, and z at right angles to both.", "tests": "Our tests, as shares of a Hall tensor's largest component (or of 0.5e-10 m³/C, if that is more), for assumed scattering: in the main method, finer meshes and sheets moved about 4,000 metals' tensors at 0 K by a median 0.3%, about one in 100 by over 10%, and the worst by 56%. Our own sum over the triangles stands in for the orbits where the usual sheets failed, where ρλ differs over tenfold between directions, or where the tensors at 0 and 295 K lie very far apart. In PBEsol, VASP with BoltzTraP2 repeated 131 cells of up to 8 atoms within a median 2.5% for equal paths and 5% for equal times, though a tenth were over about 20% off, and the worst 73%. The finer settings moved the mean transverse magnetoresistance at 100 T nm by a median 0.3% of itself and up to 20%, where it's over 0.001%. HSE06's k-mesh is twice as coarse as the others', and neither it nor the phonons' meshes were tested.", "lab_check": "Our Hall coefficients missed their lab check, which was fixed beforehand for equal paths. In 15 nonmagnetic compounds at room temperature, two of them silicides and none an aluminide, the main method's differed from the measured ones by a median 59%, with one sign wrong, and 5 of 14 elements' signs were wrong too. For equal times the compounds' differed by 57%, with no sign wrong. With the phonons' own scattering they differed by 39%, with no sign wrong, in the 14 that gave a value. Most of the measurements are of films or were read off figures, and three doubtful ones were left out. Other studies of three of our worst misses, which we looked for only afterwards, differ from those used by up to tenfold and lie nearer to ours, so these figures may overstate our errors up to twofold.", "doubts": ["Some of these results are doubtful; see the notes after them."], "with_the_phonons'_scattering": "Its phonons weren't calculated, so its stability is unchecked too.", "Hall_coefficient_at_295_K_for_assumed_scattering_1e-10_m3_C": {"r²SCAN": {"equal_mean_free_paths": {"field along a": -26.2, "field along b": 0.655, "field along c": 7.63, "mean": -5.99}, "equal_relaxation_times": {"field along a": -15.5, "field along b": 1.91, "field along c": 0.998, "mean": -4.19}}, "PBEsol": {"equal_mean_free_paths": {"field along a": -21.1, "field along b": 0.26, "field along c": 6.99, "mean": -4.63}, "equal_relaxation_times": {"field along a": -12.6, "field along b": 1.55, "field along c": 1.08, "mean": -3.31}}, "LAK": {"equal_mean_free_paths": {"field along a": -26.8, "field along b": 0.382, "field along c": 7.63, "mean": -6.27}, "equal_relaxation_times": {"field along a": -14.8, "field along b": 1.59, "field along c": 1.0, "mean": -4.08}}, "HSE06": {"equal_mean_free_paths": {"field along a": -37.5, "field along b": 0.516, "field along c": -7.61, "mean": -14.9}, "equal_relaxation_times": {"field along a": -21.4, "field along b": 2.56, "field along c": -1.14, "mean": -6.67}}, "r²SCAN with spin–orbit coupling": {"equal_mean_free_paths": {"field along a": -26.4, "field along b": 0.776, "field along c": 7.71, "mean": -5.98}, "equal_relaxation_times": {"field along a": -15.1, "field along b": 1.92, "field along c": 0.96, "mean": -4.07}}}, "its_mean_for_equal_paths": {"sign": "All 5 methods with a value have it negative, though they share that assumption.", "range_across_methods_1e-10_m3_C": 10.3, "as_percent_of_their_mean_size": 140.0}, "from_that_mean": {"r²SCAN": {"sign": "as of electrons", "Hall_density_1e22_per_cm3": 1.04, "Hall_density_per_atom": 0.2, "Hall_mobility_for_each_nm_of_path_cm2_V_s": 2.78}, "PBEsol": {"sign": "as of electrons", "Hall_density_1e22_per_cm3": 1.35, "Hall_density_per_atom": 0.259, "Hall_mobility_for_each_nm_of_path_cm2_V_s": 2.2}, "LAK": {"sign": "as of electrons", "Hall_density_1e22_per_cm3": 0.996, "Hall_density_per_atom": 0.191, "Hall_mobility_for_each_nm_of_path_cm2_V_s": 2.93}, "HSE06": {"sign": "as of electrons", "Hall_density_1e22_per_cm3": 0.42, "Hall_density_per_atom": 0.0806, "Hall_mobility_for_each_nm_of_path_cm2_V_s": 6.69}, "r²SCAN with spin–orbit coupling": {"sign": "as of electrons", "Hall_density_1e22_per_cm3": 1.04, "Hall_density_per_atom": 0.201, "Hall_mobility_for_each_nm_of_path_cm2_V_s": 2.76}}, "by_band_in_r²SCAN_for_equal_paths": {"about": "The bands near the Fermi level, upwards in energy, but for those with next to no part. Two that a screw axis sticks together on a face of the zone count as one.", "bands": [{"percent_of_the_conductivity": 27.9, "part_of_the_mean_Hall_coefficient_1e-10_m3_C": 0.084}, {"percent_of_the_conductivity": 28.7, "part_of_the_mean_Hall_coefficient_1e-10_m3_C": -1.76}, {"percent_of_the_conductivity": 32.0, "part_of_the_mean_Hall_coefficient_1e-10_m3_C": 2.11}, {"percent_of_the_conductivity": 11.4, "part_of_the_mean_Hall_coefficient_1e-10_m3_C": -6.42}]}, "magnetoresistance": {"about": "The rise of the resistivity in a field, in % and to no finer than 0.001, for equal paths. It depends only on the field times the path. A mean is over fields and currents along x, y and z. These values have no lab check.", "transverse_mean": {"r²SCAN": {"100 T nm": 4.0, "1000 T nm": 80.0}, "PBEsol": {"100 T nm": 4.1, "1000 T nm": 83.0}, "LAK": {"100 T nm": 4.2, "1000 T nm": 82.0}, "HSE06": {"100 T nm": 3.8, "1000 T nm": 74.0}, "r²SCAN with spin–orbit coupling": {"100 T nm": 4.8, "1000 T nm": 100.0}}, "longitudinal_mean": {"r²SCAN": {"100 T nm": 3.1, "1000 T nm": 36.0}, "PBEsol": {"100 T nm": 3.0, "1000 T nm": 36.0}, "LAK": {"100 T nm": 3.4, "1000 T nm": 38.0}, "HSE06": {"100 T nm": 2.8, "1000 T nm": 34.0}, "r²SCAN with spin–orbit coupling": {"100 T nm": 2.9, "1000 T nm": 30.0}}, "in_r²SCAN_at_100_T_nm": {"field along x": {"current along x": 0.32, "current along y": 1.9, "current along z": 0.57}, "field along y": {"current along x": 3.1, "current along y": 7.9, "current along z": 9.7}, "field along z": {"current along x": 1.7, "current along y": 7.1, "current along z": 1.0}}}, "Fermi_surface": {"r²SCAN": {"rho_lambda_1e-16_ohm_m2": {"along a": 11.1, "along b": 183.0, "along c": 22.8, "mean": 21.5}, "mean_speed_1e5_m_s": 5.13, "ballistic_conductance_1e15_S_m2": {"(001)": 0.303, "(100)": 0.508, "(010)": 0.0863, "(110)": 0.475, "(101)": 0.51, "(011)": 0.17, "(111)": 0.476}}, "PBEsol": {"rho_lambda_1e-16_ohm_m2": {"along a": 10.8, "along b": 157.0, "along c": 22.8, "mean": 21.0}, "mean_speed_1e5_m_s": 4.85, "ballistic_conductance_1e15_S_m2": {"(001)": 0.306, "(100)": 0.521, "(010)": 0.0971, "(110)": 0.488, "(101)": 0.523, "(011)": 0.177, "(111)": 0.489}}, "LAK": {"rho_lambda_1e-16_ohm_m2": {"along a": 11.0, "along b": 178.0, "along c": 22.9, "mean": 21.4}, "mean_speed_1e5_m_s": 5.2, "ballistic_conductance_1e15_S_m2": {"(001)": 0.302, "(100)": 0.512, "(010)": 0.0884, "(110)": 0.48, "(101)": 0.515, "(011)": 0.17, "(111)": 0.481}}, "HSE06": {"rho_lambda_1e-16_ohm_m2": {"along a": 10.8, "along b": 148.0, "along c": 28.3, "mean": 22.2}, "mean_speed_1e5_m_s": 6.37, "ballistic_conductance_1e15_S_m2": {"(001)": 0.258, "(100)": 0.518, "(010)": 0.0938, "(110)": 0.485, "(101)": 0.516, "(011)": 0.157, "(111)": 0.483}}, "r²SCAN with spin–orbit coupling": {"rho_lambda_1e-16_ohm_m2": {"along a": 11.1, "along b": 185.0, "along c": 23.2, "mean": 21.7}, "mean_speed_1e5_m_s": 5.08, "ballistic_conductance_1e15_S_m2": {"(001)": 0.297, "(100)": 0.506, "(010)": 0.0851, "(110)": 0.473, "(101)": 0.508, "(011)": 0.167, "(111)": 0.475}}}, "at_0_K": {"Hall_coefficient_1e-10_m3_C": {"r²SCAN": {"equal_mean_free_paths": {"field along a": -29.1, "field along b": 1.18, "field along c": 13.2, "mean": -4.92}, "equal_relaxation_times": {"field along a": -18.6, "field along b": 1.92, "field along c": 1.68, "mean": -5.0}}}, "largest_change_of_a_component_with_finer_meshes_and_sheets_in_r²SCAN": {"equal_mean_free_paths": {"1e-10_m3_C": 0.077, "percent_of_the_largest_component": 0.3}, "equal_relaxation_times": {"1e-10_m3_C": 0.08, "percent_of_the_largest_component": 0.4}}}, "copper_calculated_likewise": {"Hall_coefficient_at_295_K_1e-10_m3_C": {"with_the_phonons'_scattering": {"r²SCAN": -0.399, "PBEsol": -0.389, "RPBE": -0.477}, "equal_mean_free_paths": {"r²SCAN": -0.357, "PBEsol": -0.358, "LAK": -0.35, "HSE06": -0.375}, "equal_relaxation_times": {"r²SCAN": -0.452, "PBEsol": -0.453, "LAK": -0.444, "HSE06": -0.472}}, "transverse_magnetoresistance_at_100_T_nm_percent": {"r²SCAN": 0.027, "PBEsol": 0.027, "LAK": 0.027, "HSE06": 0.028}}, "structure_in_r²SCAN": {"conventional_cell": {"lengths_A": [4.1518, 10.3473, 19.6762], "angles_deg": [90.0, 90.0, 90.0]}, "primitive_vectors_A": [[2.0759, -5.1736, 0.0], [2.0759, 5.1736, 0.0], [0.0, 0.0, 19.6762]], "fractional_sites": [["Ca", 0.0, 0.0, 0.0], ["Ca", 0.0, 0.0, 0.5], ["Ca", 0.7311, 0.2689, 0.25], ["Ca", 0.2689, 0.7311, 0.75], ["Ca", 0.5565, 0.4435, 0.6501], ["Ca", 0.4435, 0.5565, 0.1501], ["Ca", 0.5565, 0.4435, 0.8499], ["Ca", 0.4435, 0.5565, 0.3499], ["Ni", 0.8437, 0.1563, 0.6426], ["Ni", 0.1563, 0.8437, 0.1426], ["Ni", 0.8437, 0.1563, 0.8574], ["Ni", 0.1563, 0.8437, 0.3574], ["Ni", 0.7285, 0.2715, 0.5338], ["Ni", 0.2715, 0.7285, 0.0338], ["Ni", 0.7285, 0.2715, 0.9662], ["Ni", 0.2715, 0.7285, 0.4662], ["Ge", 0.0337, 0.9663, 0.25], ["Ge", 0.9663, 0.0337, 0.75], ["Ge", 0.7163, 0.2837, 0.0871], ["Ge", 0.2837, 0.7163, 0.5871], ["Ge", 0.7163, 0.2837, 0.4129], ["Ge", 0.2837, 0.7163, 0.9129]]}, "notes_on_the_results": {"doubts": ["In HSE06 the program warned of a possible lower state, with a gap or unpaired spins, though true metals can get that warning too. None was searched for.", "In r²SCAN its ρλ differs 16-fold between directions, so a polycrystal's Hall coefficient can lie far from this mean."]}, "run_times": ["r²SCAN relaxation of the crystal, with a search for lower electronic states, in our DFT code (22 atoms): 625 s on 32 vCPUs (Intel Xeon).", "r²SCAN Fermi sheets at 295 K, with their orbits in a magnetic field, in our DFT code, in which at least one calculation stopped for want of memory: 220 s on 16 vCPUs (AMD EPYC).", "r²SCAN Fermi sheets at 295 K, with their orbits in a magnetic field, in our DFT code (22 atoms): 286 s on 16 vCPUs (AMD EPYC).", "r²SCAN Fermi sheets at 0 K, with their orbits in a magnetic field, in our DFT code, 2 runs (22 atoms): 259 to 286 s each on 16 vCPUs (AMD EPYC, Intel Xeon).", "PBEsol Fermi sheets at 295 K, with their orbits in a magnetic field, in our DFT code, in which at least one calculation stopped for want of memory: 219 s on 16 vCPUs (AMD EPYC).", "PBEsol Fermi sheets at 295 K, with their orbits in a magnetic field, in our DFT code (22 atoms): 309 s on 16 vCPUs (Intel Xeon).", "LAK Fermi sheets at 295 K, with their orbits in a magnetic field, in our DFT code, in which at least one calculation stopped for want of memory: 304 s on 16 vCPUs (Intel Xeon).", "LAK Fermi sheets at 295 K, with their orbits in a magnetic field, in our DFT code (22 atoms): 266 s on 16 vCPUs (AMD EPYC 9755).", "HSE06 Fermi sheets at 295 K, with their orbits in a magnetic field, in our DFT code, in which at least one calculation stopped for want of memory: 865 s on 16 vCPUs (Intel Xeon).", "HSE06 Fermi sheets at 295 K, with their orbits in a magnetic field, in our DFT code (22 atoms): 271 s on 16 vCPUs (AMD EPYC).", "r²SCAN with spin–orbit coupling Fermi sheets at 295 K, with their orbits in a magnetic field, in our DFT code, in which at least one calculation stopped for want of memory, 2 runs: 289 to 739 s each on 16 vCPUs (Intel Xeon).", "r²SCAN with spin–orbit coupling Fermi sheets at 295 K, with their orbits in a magnetic field, in our DFT code (22 atoms): 549 s on 32 vCPUs (Intel Xeon).", "r²SCAN Fermi sheets at 295 K, for the sum over their triangles, in our DFT code (22 atoms): 2,569 s on 16 vCPUs (Intel Xeon).", "PBEsol Fermi sheets at 295 K, for the sum over their triangles, in our DFT code (22 atoms): 2,546 s on 16 vCPUs (Intel Xeon).", "LAK Fermi sheets at 295 K, for the sum over their triangles, in our DFT code (22 atoms): 1,808 s on 16 vCPUs (Intel Xeon 6975P-C).", "HSE06 Fermi sheets at 295 K, for the sum over their triangles, in our DFT code (22 atoms): 3,707 s on 16 vCPUs (Intel Xeon).", "r²SCAN with spin–orbit coupling Fermi sheets at 295 K, for the sum over their triangles, in our DFT code, in which at least one calculation stopped for want of memory: 275 s on 16 vCPUs (Intel Xeon).", "r²SCAN with spin–orbit coupling Fermi sheets at 295 K, for the sum over their triangles, in our DFT code, in which at least one calculation stopped for want of memory: 451 s on 32 vCPUs (Intel Xeon).", "r²SCAN with spin–orbit coupling Fermi sheets at 295 K, for the sum over their triangles, in our DFT code (22 atoms): 4,181 s on 32 vCPUs (AMD EPYC).", "r²SCAN Fermi sheets at 0 K, for the sum over their triangles, in our DFT code (22 atoms): 159 s on 16 vCPUs (AMD EPYC)."]}